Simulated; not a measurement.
{"formula": "Pr2Rh3Ge5", "space_group": "Ibam", "property": "relaxed structure and formation energy", "method": {"name": "r²SCAN", "program": "our DFT code", "known_error": "On compounds of trivalent lanthanides with 4f in the core in our tests, it missed measured volumes by 1.5% and five formation enthalpies by 0.1 eV per atom on average. Its competing phases and elements may have used any of our builds. Put on one zero, their energies agreed within 0.13 meV per atom in nine of ten, but about one magnetic run in fifty ended in another state."}, "notes": ["A learned potential took the relaxation's first steps, and DFT finished it. No distortion of lower symmetry was looked for, except any that an order of spins or orbitals brings, so the crystal may be unstable against one.", "The hull is built from a list of measured and predicted phases of these elements, in the same method. Most of those were relaxed by a learned potential and then loosely by DFT, which in a few left the potential's cell as it was.", "The states at the Fermi level are averaged over about 0.1 eV.", "A label such as Rh1 counts that element's sites, in the structure's order.", "The formation energy is relative to double hcp Pr, fcc Rh and diamond Ge.", "Pr is calculated as trivalent, with its 4f electrons held in the core, so their moment and levels are left out. Its PAW file is pslibrary's, regenerated with an added f projector that was set by agreement with VASP.", "Holding 4f in the core leaves false steps in formation energy from one lanthanide to the next. The energy above the hull mostly cancels these steps. A frozen 4f shell overstates the lanthanides' contraction."], "caution": "Some of these results are doubtful; see the notes after them.", "structure": {"cell": {"a": 10.113, "b": 12.066, "c": 6.075}, "sites": [["Pr", "8j", 0.2316, 0.3676, 0], ["Rh", "4a", 0, 0, 0.25], ["Rh", "8j", 0.107, 0.64, 0], ["Ge", "4b", 0.5, 0, 0.25], ["Ge", "8g", 0, 0.2244, 0.25], ["Ge", "8j", 0.1579, 0.1005, 0]], "relaxed_in": "r²SCAN", "before_relaxation": {"source": "a calculated one from the Materials Project", "space_group": "Ibam", "cell": {"a": 10.112, "b": 12.057, "c": 6.077}, "sites": [["Pr", "8j", 0.2312, 0.3676, 0], ["Rh", "4a", 0, 0, 0.25], ["Rh", "8j", 0.1073, 0.64, 0], ["Ge", "4b", 0.5, 0, 0.25], ["Ge", "8g", 0, 0.2244, 0.25], ["Ge", "8j", 0.1576, 0.1005, 0]]}}, "values": {"formation_energy_eV_per_atom": -0.865, "energy_above_hull_meV_per_atom": 0, "band_gap_eV": 0.0, "states_at_fermi_level_per_eV_per_atom": 0.42, "unenhanced_sommerfeld_coefficient_mJ_per_K2_per_mol_of_atoms": 0.99, "density_g_per_cm3": 8.55, "volume_Å3_per_atom": 18.53, "magnetic_order_without_4f_moments": "antiferromagnetic", "kind_of_order_is_decided_in_this_method": false, "net_moment_without_4f_moments_μB_per_formula_unit": 0.0, "dimensions_of_bonding": 3, "is_polar": false, "nearest_neighbours_Å": {"Rh–Ge": 2.43, "Pr–Ge": 3.02}, "neighbours": {"Pr": "10 Ge at 3.02 to 3.31 Å and 7 Rh at 3.19 to 3.52 Å", "Rh1": "6 Ge (4 at 2.51 and 2 at 2.71 Å), 2 Rh at 3.04 Å and 4 Pr at 3.50 Å", "Rh2": "5 Ge (1 at 2.43, 2 at 2.48 and 2 at 2.52 Å) and 5 Pr at 3.19 to 3.52 Å", "Ge1": "4 Rh at 2.52 Å, 2 Ge at 3.04 Å and 4 Pr at 3.22 Å", "Ge2": "3 Rh (2 at 2.48 and 1 at 2.71 Å), 2 Ge at 2.66 Å and 4 Pr (2 at 3.28 and 2 at 3.30 Å) [2 more Ge at 3.04 Å]", "Ge3": "3 Rh (1 at 2.43 and 2 at 2.51 Å), 2 Ge at 2.66 Å and 4 Pr (1 at 3.02, 2 at 3.26 and 1 at 3.31 Å)"}, "lowest_mixture_of_other_formulas": [{"formula": "PrRhGe3", "space_group": "I4mm", "share_of_atoms": 0.5, "formation_energy_eV_per_atom": -0.741, "structure_is_from": "the Materials Project"}, {"formula": "PrRh2Ge2", "space_group": "I4/mmm", "share_of_atoms": 0.5, "formation_energy_eV_per_atom": -0.954, "structure_is_from": "the Materials Project"}], "energy_above_that_mixture_meV_per_atom": -18}, "measured": ["Measurements find no magnetic order, down to 0.5 K, from the heat capacity, on a polycrystal (Anand et al., arXiv:0808.2896, 2008). The calculation holds the 4f electrons of Pr in the core, and so leaves out their moments.", "The measured effective moment of the f ion is 3.51 μB, fitted above 7 K, from a modified Curie–Weiss fit, on a polycrystal (Anand et al., arXiv:0808.2896, 2008).", "The measured Sommerfeld coefficient is about 162 mJ/K² per mole of formula units, enhanced by low-lying crystal-field excitations, from the heat capacity, on a polycrystal (Anand et al., arXiv:0808.2896, 2008).", "Measured: Sommerfeld coefficient 16.2 mJ/(K² mol of atoms) (roughly, enhanced by low-lying crystal-field excitations, from the heat capacity, on a polycrystal)."], "notes_on_the_results": {"notes": ["No other structure of this formula was found to lie lower.", "The relaxed crystal is itself among the listed phases, one from the Materials Project, and the Materials Project or the COD lists a sample in its space group.", "The magnetic order is undecided, since the lowest states are too close to rank with confidence. DFT often gives a metal weak moments, outside its 4f shells, that the real one lacks, so this one's may not be real. In the real crystal, ordered 4f spins can induce such weak moments, and set their order."]}, "run_times": {"relaxation_and_ground_state": ["The learned potential PET-OMat, first guess at the structure, which DFT may not use (20 atoms): 7 s on 4 vCPUs (Intel Xeon).", "Our DFT code, r²SCAN single point (20 atoms, 32 k-points, spin-polarised): 37 s on 4 vCPUs (AMD EPYC).", "Our DFT code, r²SCAN single point, 16 runs: from 10 s (20 atoms, 144 k-points, light settings) to 4.2 min (40 atoms, 72 k-points, spin-polarised, light settings) on 16 vCPUs (AMD EPYC), summing to 18 min.", "Our DFT code, r²SCAN relaxation, 2 runs: 18 s (20 atoms, 96 k-points, 5 steps) and 1.7 min (40 atoms, 128 k-points, spin-polarised, 4 steps) on 16 vCPUs (AMD EPYC).", "Our DFT code, r²SCAN single point with band energies (40 atoms, 128 k-points, bands at 146 k-points, spin-polarised): 3.9 min on 16 vCPUs (AMD EPYC).", "Together these used 6.5 vCPU-hours."]}}